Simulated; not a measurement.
{"formula": "C14H12Br2N2Pb", "space_group": "C2/c", "property": "effective masses", "method": {"name": "r²SCAN+rVV10 without spin–orbit coupling or phonons, as the bare bands' conductivity masses, averaged over each edge's carriers at 300 K", "program": "The DFT code and BoltzTraP2 26.3.1"}, "notes": ["A carrier's mass is the harmonic mean over directions.", "The distance to the next band is the least at one k-point, among the states within 0.1 eV of the edge.", "A density-of-states mass gives the effective density of states at 300 K, and can lie under the conductivity mass where a band isn't parabolic.", "Spin–orbit coupling on its heavy atoms can change the masses markedly.", "Values are capped at 50 mₑ. A heavier mass is only rough, and the interpolation's noise can make it far too light.", "Coordinates of k are in the reciprocal axes of the conventional cell.", "The remaining notes are on the crystal's structure and ground state.", "Without spin–orbit coupling, the gap in r²SCAN+rVV10 of a halide of Tl or Pb is typically about 10% too narrow."], "caution": "Some of these results are doubtful; see the notes after them.", "structure": {"cell": {"a": 18.431, "b": 11.809, "c": 7.31, "beta": 111.96}, "sites": [["N", "8f", 0.0743, 0.2886, 0.3972], ["H", "8f", 0.0653, 0.3234, 0.8829], ["H", "8f", 0.1588, 0.137, 0.7072], ["H", "8f", 0.178, 0.4288, 0.1065], ["H", "8f", 0.1772, 0.12, 0.4886], ["H", "8f", 0.2426, 0.3864, 0.7334], ["H", "8f", 0.2464, 0.191, 0.694], ["Pb", "4e", 0, 0.1024, 0.25], ["C", "8f", 0.036, 0.4024, 0.8228], ["C", "8f", 0.0383, 0.3883, 0.3268], ["C", "8f", 0.0743, 0.4937, 0.3995], ["C", "8f", 0.1455, 0.2887, 0.5381], ["C", "8f", 0.1492, 0.4916, 0.5489], ["C", "8f", 0.1842, 0.1779, 0.6105], ["C", "8f", 0.1846, 0.3901, 0.6186], ["Br", "8f", 0.0997, 0.106, 0.009]], "relaxed_in": "r²SCAN+rVV10", "starting_structure": "a measured one from the Crystallography Open Database"}, "values": {"electron_mass_mₑ": 22, "electron_masses_by_direction_mₑ": {"along c": 8.3, "normal to the bc plane": "over 50", "along b": "over 50"}, "electron_density_of_states_mass_mₑ": 13, "effective_density_of_conduction_states_at_300_K_per_cm3": 1.1e+21, "conduction_bottom_at": "zone-boundary point k = (1, 0, 0)", "distance_to_the_next_conduction_band_eV": 0.0, "hole_mass_mₑ": 3.0, "hole_masses_by_direction_mₑ": {"normal to the ab plane": 2.5, "along b": 2.6, "along a": 4.6}, "hole_density_of_states_mass_mₑ": 2.4, "effective_density_of_valence_states_at_300_K_per_cm3": 9.5e+19, "valence_top_at": "zone-boundary point k = (1, 0, 0)", "distance_to_the_next_valence_band_eV": 0.08}, "ground_state": {"method": "r²SCAN+rVV10", "program": "dft", "energy_above_hull_meV_per_atom": 142, "magnetic_order": "none"}, "notes_on_the_results": {"notes": ["Electrons, whose edge lies at the zone-boundary point k = (1, 0, 0): 8.34 mₑ along c, 82 normal to the bc plane and 160 along b, with a harmonic mean of 21.7. Their density-of-states mass, with all bands and valleys, is 12.6 mₑ. At the edge's own wavevector, the next band lies 0.32 eV higher. Among the states within 0.1 eV of the edge, that vertical distance falls to zero."], "on_the_method": {"known_error": "We have no test on bands as narrow as its electrons' and holes', whose masses depend strongly on the functional, and whose real carriers often hop as small polarons."}}, "run_times": {"this_property": ["r²SCAN+rVV10 single point with band energies, 6 runs (62 atoms, 12 k-points): from 8 s (bands at 1 k-point) to 77 s (bands at 320 k-points) on 16 vCPUs (AMD EPYC), summing to 4.5 min.", "BoltzTraP2, band interpolation and Boltzmann transport (62 atoms, 6 bands, 297 irreducible k-points): 3 s on 4 vCPUs (Intel Xeon).", "Together these used 73 vCPU-minutes."]}}